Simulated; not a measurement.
{"formula": "Ni4CuZn", "space_group": "Cmmm", "property": "magnetic moments under pressure", "method": {"name": "r²SCAN, from cells of slightly less and more volume with the shape and atoms relaxed, at 0 K", "program": "dft", "known_error": "In our tests of r²SCAN on three strongly magnetic metals, the net moment's fall with pressure was within 12% of the measured one in two of them, but three times too small in YFe₂, and in 29 crystals whose d ln m/d ln V was 1 or more, another meta-GGA found no magnetic order in half, and typically differed by a factor of two in the rest."}, "notes": ["The remaining notes are on the crystal's structure and ground state.", "r²SCAN can give a metal moments that are too large, or that the real one lacks, and can choose the wrong order."], "caution": "The crystal's structure or ground state is in some doubt; see the notes after the results.", "structure": {"cell": {"a": 3.546, "b": 10.508, "c": 3.547}, "sites": [["Ni", "4i", 0, 0.3284, 0], ["Ni", "4j", 0, 0.171, 0.5], ["Cu", "2a", 0, 0, 0], ["Zn", "2c", 0.5, 0, 0.5]], "relaxed_in": "r²SCAN", "starting_structure": "a calculated one from the Alexandria database"}, "values": {"log_moment_slope_with_log_volume": 2.18, "hydrostatic_bulk_modulus_GPa": 185}, "ground_state": {"method": "r²SCAN", "program": "dft", "energy_above_hull_meV_per_atom": 35, "magnetic_order": "antiferromagnetic", "kind_of_order_is_decided_in_this_method": false}, "notes_on_the_results": {"notes": ["With 2% less and more volume (steps of 0.02 in ln V), and the shape and atoms relaxed, in the same magnetic order, the pressure changes by +3.88 and −3.51 GPa, which is a bulk modulus of 185 GPa. Each 1% of volume changes a by 0.33%, b by 0.36% and c by 0.32%.", "The integral of the spin density's size, which is 0.45 μB per atom, changes by −4.54% when squeezed and by +4.18% when stretched, so d ln m/d ln V is 2.18.", "The remaining notes are on the crystal's structure and ground state.", "The magnetic order is undecided, since the lowest states are too close to rank with confidence."]}, "run_times": {"this_property": ["r²SCAN relaxation in a fixed cell, 6 runs (12 atoms, 672 k-points, spin-polarised): from 35 s (3 steps) to 58 s (2 steps) on 16 vCPUs (AMD EPYC), summing to 4.6 min."]}}